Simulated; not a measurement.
{"formula": "Mn2CoGe", "space_group": "P4/mmm", "property": "plasma frequency and Fermi velocity", "method": {"name": "r²SCAN", "program": "The DFT code and BoltzTraP2 26.3.1", "known_error": "In our tests on 28 metals, its plasma frequencies missed the measured ones by 13% in the median and were mostly too high, most of all in the magnets Fe and FeSn, at 1.7 and 2.6 times the measured."}, "notes": ["BoltzTraP2 interpolated the bands from 855 irreducible k-points. The sums over the Fermi surface are at 300 K, without spin–orbit coupling. The plasma frequency is Drude's, unscreened. All electrons are taken to have one mean free path λ, which isn't calculated. Correlations that make electrons heavier are left out.", "These are the figures of the magnetic order that is given, and can change much with that order.", "The remaining notes are on the crystal's structure and ground state.", "r²SCAN puts the magnetic metals Cr, Fe and Co too low in energy beside many of their compounds, so one that has been made can seem unstable, most of all where that element is among its competing phases.", "r²SCAN can give a metal moments that are too large, or that the real one lacks, and can choose the wrong order.", "r²SCAN's large moments on Mn made several metals' volumes over 5% too large in our tests."], "caution": "The crystal's structure or ground state is in some doubt; see the notes after the results.", "structure": {"cell": {"a": 4.032, "c": 3.28}, "sites": [["Mn", "2e", 0, 0.5, 0.5], ["Co", "1a", 0, 0, 0], ["Ge", "1c", 0.5, 0.5, 0]], "relaxed_in": "r²SCAN", "starting_structure": "a calculated one from the Alexandria database"}, "values": {"plasma_frequency_eV": 4.99, "rms_fermi_velocity_1e5_m_per_s": 6.72, "resistivity_times_mean_free_path_1e-16_ohm_m2": 14.2, "lowest_plasma_frequency_eV": 4.8, "highest_plasma_frequency_eV": 5.34, "resistivity_times_mean_free_path_along_best_axis_1e-16_ohm_m2": 12.4, "resistivity_times_mean_free_path_along_worst_axis_1e-16_ohm_m2": 15.3, "spin_polarisation_of_current_percent": 88}, "ground_state": {"method": "r²SCAN", "program": "dft", "energy_above_hull_meV_per_atom": 43, "magnetic_order": "ferromagnetic"}, "notes_on_the_results": {"notes": ["The plasma frequency is 4.80 eV in the ab plane and 5.34 along c, with a root mean square of 4.99.", "The resistivity times λ is 15.3 × 10⁻¹⁶ Ω m² in the ab plane and 12.4 along c, with a harmonic mean of 14.2.", "The mean plasma frequency is 4.83 eV for the majority spin and 1.23 eV for the minority spin, which add in squares. In these sums the two spins have 0.20 and 0.08 states per eV and atom, with root-mean-square velocities of 7.68 and 3.13 × 10⁵ m/s. With one relaxation time, the current's spin polarisation is 88%, in favour of the majority spin.", "The remaining notes are on the crystal's structure and ground state.", "The crystal's relaxation moved far from the starting structure."]}, "run_times": {"this_property": ["r²SCAN single point with band energies, 5 runs (4 atoms, 3,920 k-points, spin-polarised): from 10 s (bands at 340 k-points) to 15 s (bands at 320 k-points) on 16 vCPUs (AMD EPYC), summing to 65 s.", "BoltzTraP2, band interpolation and Boltzmann transport, 3 runs (4 atoms, 7 bands): from 13 s (140 irreducible k-points) to 19 s (855 irreducible k-points) on 4 vCPUs (AMD EPYC), summing to 46 s.", "Together these used 20 vCPU-minutes."]}}